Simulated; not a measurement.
{"formula": "Sr2Pd4GaGe3", "space_group": "P-4m2", "property": "relaxed structure and formation energy", "method": {"name": "r²SCAN", "program": "dft", "known_error": "On alloys and other crystals with few anions or none in our tests, it missed measured formation enthalpies by 0.05 eV per atom and volumes by 1.5% on average. Its competing phases and elements may have used any of our builds. Put on one zero, their energies agreed within 0.13 meV per atom in nine of ten, but about one magnetic run in fifty ended in another state."}, "notes": ["A learned potential took the relaxation's first steps, and DFT finished it. No distortion of lower symmetry was looked for, except any that an order of spins or orbitals brings, so the crystal may be unstable against one.", "The hull is built from a list of measured and predicted phases of these elements, in the same method. Most of those were relaxed by a learned potential and then loosely by DFT, which in a few left the potential's cell as it was.", "In our tests the cohesive energies of 22 transition metals missed by 0.4 eV per atom on average, and a compound carries its elements' errors in proportion.", "The states at the Fermi level are averaged over about 0.1 eV.", "A label such as Pd1 counts that element's sites, in the structure's order.", "Our list of phases has no other structure of this formula, so none was compared."], "values": {"formation_energy_eV_per_atom": -0.729, "energy_above_hull_meV_per_atom": 20, "cohesive_energy_eV_per_atom": 4.18, "band_gap_eV": 0.0, "states_at_fermi_level_per_eV_per_atom": 0.51, "unenhanced_sommerfeld_coefficient_mJ_per_K2_per_mol_of_atoms": 1.2, "density_g_per_cm3": 7.47, "volume_Å3_per_atom": 19.76, "magnetic_order": "none", "dimensions_of_bonding": 3, "is_polar": false, "nearest_neighbours_Å": {"Pd–Ge": 2.53, "Pd–Ga": 2.56, "Sr–Pd": 3.33}, "neighbours": {"Sr": "8 Pd (4 at 3.33 and 4 at 3.39 Å), 6 Ge (4 at 3.36 and 2 at 3.37 Å) and 2 Ga at 3.37 Å [1 more Ge at 3.85 Å]", "Pd1 and Pd2": "4 Ge at 2.53 Å, 4 Pd at 3.10 Å and 4 Sr at 3.39 Å", "Pd3": "3 Ge (1 at 2.55 and 2 at 2.56 Å), 2 Ga at 2.56 Å and 4 Sr at 3.33 Å", "Ga": "4 Pd at 2.56 Å, 4 Ge at 3.10 Å and 4 Sr at 3.37 Å", "Ge1": "4 Pd at 2.56 Å, 4 Ga at 3.10 Å and 4 Sr at 3.37 Å", "Ge2": "5 Pd (4 at 2.53 and 1 at 2.55 Å) and 4 Sr at 3.36 Å [1 more Sr at 3.85 Å]"}, "lowest_mixture_of_other_formulas": [{"formula": "SrPd2Ge2", "space_group": "I4/mmm", "share_of_atoms": 0.6, "formation_energy_eV_per_atom": -0.731, "structure_is_from": "the Materials Project"}, {"formula": "SrPd3Ga2", "space_group": "P6/mmm", "share_of_atoms": 0.24, "formation_energy_eV_per_atom": -0.812, "structure_is_from": "OQMD"}, {"formula": "Sr2PdGe3", "space_group": "Fmmm", "share_of_atoms": 0.12, "formation_energy_eV_per_atom": -0.753, "structure_is_from": "Alexandria"}, {"formula": "PdGa", "space_group": "P2_13", "share_of_atoms": 0.04, "formation_energy_eV_per_atom": -0.656, "structure_is_from": "the Materials Project"}], "energy_above_that_mixture_meV_per_atom": 20}, "structure": {"cell": {"a": 4.381, "c": 10.296}, "sites": [["Sr", "2g", 0, 0.5, 0.2509], ["Pd", "1a", 0, 0, 0], ["Pd", "1b", 0.5, 0.5, 0], ["Pd", "2g", 0, 0.5, 0.6292], ["Ga", "1c", 0.5, 0.5, 0.5], ["Ge", "1d", 0, 0, 0.5], ["Ge", "2g", 0, 0.5, 0.8766]], "relaxed_in": "r²SCAN", "before_relaxation": {"source": "a calculated one from the Alexandria database", "space_group": "P-4m2", "cell": {"a": 4.459, "c": 10.2}, "sites": [["Sr", "2g", 0, 0.5, 0.2498], ["Pd", "1a", 0, 0, 0], ["Pd", "1b", 0.5, 0.5, 0], ["Pd", "2g", 0, 0.5, 0.6291], ["Ga", "1c", 0.5, 0.5, 0.5], ["Ge", "1d", 0, 0, 0.5], ["Ge", "2g", 0, 0.5, 0.878]]}}, "notes_on_the_results": {"notes": ["The formation energy is relative to fcc Sr (ferromagnetic in r²SCAN, unlike the real metal; the moments lower that metal by about 8 meV per Sr atom), fcc Pd (ferromagnetic in r²SCAN, unlike the real metal; the moments lower that metal by about 10 meV per Pd atom), α-Ga and diamond Ge.", "No lower state came from starting with parallel or opposed spins."]}, "run_times": {"relaxation_and_ground_state": ["The learned potential PET-MAD, first guess at the structure, which DFT may not use (10 atoms): 12 s on 4 vCPUs (AMD EPYC).", "r²SCAN single point, 12 runs (10 atoms): from 16 s (192 k-points, light settings) to 42 s (192 k-points, spin-polarised, light settings) on 4 vCPUs (AMD EPYC), summing to 5.1 min.", "r²SCAN single point, 2 runs (20 atoms, spin-polarised, light settings): 16 s (98 k-points) and 30 s (128 k-points) on 16 vCPUs (AMD EPYC).", "r²SCAN relaxation (10 atoms, 196 k-points, 5 steps): 14 s on 16 vCPUs (AMD EPYC).", "r²SCAN single point with band energies (10 atoms, 256 k-points, bands at 115 k-points): 14 s on 16 vCPUs (AMD EPYC).", "Together these used 41 vCPU-minutes."]}}